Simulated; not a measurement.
{"formula": "Mg2Sn3O8", "space_group": "P6_3mc", "property": "surface energy and band edges", "of": {"face": "(2 1 -3 0)", "termination": "O, with half a plane of O at 0.15 Å and Sn2O2 at 0.49 Å beneath it as cut"}, "method": {"name": "r²SCAN on a slab, with HSE06 for the band edges that are marked so", "program": "dft", "known_error": "In our tests on ten faces, ionisation energies were on average 0.4 eV off in HSE06 and 0.8 in r²SCAN, and up to 1.1 and 1.7 too low (MgO), and seven faces' affinities 0.3 and 0.4 eV off on average, and up to 0.9 and 1.2; the surface energy is untested."}, "notes": ["The band edges are the crystal's own, and leave out the face's states in the gap.", "The cut isn't flat, but goes round some atoms.", "The cut breaks 11.7 Sn–O (2.04 to 2.14 Å) and 6.5 Mg–O (2.02 to 2.19 Å) bonds per nm², for the two new faces together.", "The slab is bare and stoichiometric. A learned potential (PET-OMat) chose its cut and starting positions, from which r²SCAN relaxed it, with its middle held. A reconstruction may have been missed.", "The values leave out spin–orbit coupling.", "The remaining notes are on the crystal's structure and ground state.", "The gap in r²SCAN is typically 20 to 30% too narrow, by our tests."], "caution": "The crystal's structure or ground state is in some doubt; see the notes after the results.", "structure": {"cell": {"a": 6.245, "c": 9.33}, "sites": [["Mg", "2b", "1/3", "2/3", 0], ["Mg", "2b", "1/3", "2/3", 0.3733], ["Sn", "6c", 0.1644, 0.8356, 0.6597], ["O", "2a", 0, 0, 0.0455], ["O", "2b", "1/3", "2/3", 0.7798], ["O", "6c", 0.1692, 0.8308, 0.2618], ["O", "6c", 0.4817, 0.5183, 0.5326]], "relaxed_in": "r²SCAN", "starting_structure": "a calculated one from the Materials Project", "slab": {"atoms": 234, "thickness_A": 18.4, "surface_cell": {"a": 9.33, "b": 16.52, "gamma": 90.0}}}, "values": {"surface_energy_J_per_m2": 1.66, "ionisation_energy_eV": 6.91, "electron_affinity_eV": 4.03, "ionisation_energy_hse06_eV": 7.71, "electron_affinity_hse06_eV": 3.74, "gap_at_face_eV": 1.79, "filled_surface_states_above_valence_top_eV": 0.57, "empty_surface_states_below_conduction_bottom_eV": 0.52, "tensile_surface_stress_averaged_over_directions_N_per_m": 0.9, "outer_atoms_move_out_from_slab_middle_A": {"O": 0.04}}, "ground_state": {"method": "r²SCAN", "program": "dft", "energy_above_hull_meV_per_atom": 67, "magnetic_order": "none"}, "notes_on_the_results": {"notes": ["Relaxing forms new Mg–O bonds of 2.19 Å in place of severed ones.", "The remaining notes are on the crystal's structure and ground state.", "Learned potentials relaxed some other structures of this formula and put them higher, and DFT didn't calculate them, so one may still be lower."]}, "run_times": {"this_property": ["The learned potential PET-OMat, first guess at the structure, which DFT may not use (26 atoms): 8 s on 4 vCPUs (Intel Xeon).", "The learned potential PET-OMat, screening and relaxations of candidate slabs, 7 runs: from 10 s (at most 128 atoms) to 5.2 min (at most 200 atoms, 1 face) on 16 vCPUs, summing to 20 min.", "r²SCAN single point, 13 runs: from 14 s (26 atoms, 72 k-points) to 8.4 min (156 atoms, 27 k-points, cell with vacuum) on 16 vCPUs (AMD EPYC), summing to 28 min.", "r²SCAN single point, 4 runs (26 atoms): from 9 s (48 k-points) to 29 s (72 k-points) on 4 vCPUs (AMD EPYC), summing to 85 s.", "r²SCAN single point, 2 runs (26 atoms): 2.1 min (567 k-points) and 5.5 min (684 k-points) on 4 vCPUs (Intel Xeon).", "r²SCAN single point (26 atoms, 675 k-points): 7 s on one H100 GPU.", "r²SCAN relaxation in a fixed cell, 4 runs (cell with vacuum): from 48 s (104 atoms, 4 k-points, 5 steps) to 1.9 min (234 atoms, 2 k-points, 5 steps) on 16 vCPUs (AMD EPYC), summing to 5.8 min.", "r²SCAN single point with band energies, 2 runs (6 k-points, bands at 12 k-points, cell with vacuum): 3.0 min (156 atoms) and 8.9 min (234 atoms) on 16 vCPUs (AMD EPYC).", "r²SCAN single point with band energies (26 atoms, 48 k-points, bands at 1 k-point): 10 s on 4 vCPUs (AMD EPYC).", "HSE06 single point (26 atoms, 48 k-points): 35 s on 16 vCPUs (AMD EPYC).", "HSE06 single point, 2 runs (cell with vacuum): 3.3 min (104 atoms, 4 k-points) and 3.9 min (156 atoms, 2 k-points) on 16 vCPUs (AMD EPYC).", "Together these used 20 vCPU-hours and 7 s of an H100.", "These runs were for 5 cuts of its faces together."]}}